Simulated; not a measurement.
{"formula": "TaNb12Sb3", "space_group": "Pmmm", "property": "optical response and colour of a metal", "method": {"name": "r²SCAN", "program": "dft", "known_error": "In our tests on 21 metals, its reflectance near 633 nm missed the measured one by 4 percentage points in the median, but by 19 to 28 in copper, TiN and AuAl₂, and in an earlier test by 38 in VN."}, "notes": ["The spectrum is that of independent particles, without local fields or spin–orbit coupling. The free electrons' damping isn't calculated, but taken as 0.1 eV. The transitions between bands are smeared by 0.1 eV, and their lifetimes, which would smooth peaks and dips, are left out.", "A reflectance is a flat surface's at normal incidence, and the colour is that of its mirror reflection in daylight. They and ε are means over polarisations. The film is free-standing and has that mean ε, and the sunlight is AM1.5G. The sphere is far smaller than the wavelength, and a value for a range is a mean over photon energy.", "The lowest plasmon is taken as the first energy at which ε₁ rises through zero with an ε₂ under 2, or under 5 if that zero is sharp. The strongest peak of energy loss can lie far higher. Over 8 eV ε₁ often grazes zero, so the plasmon can be many eV wide, and another zero could have counted. Its energy hasn't been tested against measurement."], "values": {"unscreened_plasma_energy_of_free_electrons_eV": 1.95, "least_unscreened_plasma_energy_over_polarisations_eV": 1.85, "polarisation_of_plasmon_and_onset": "none, as they are those of the mean ε", "lowest_plasmon_eV": 20.36, "interband_onset_eV": null, "reflectance_percent": {"450 nm": 56, "550 nm": 58, "633 nm": 59, "650 nm": 60}, "permittivity_at_633_nm": {"ε1": -0.66, "ε2": 28}, "interband_ε2": {"0.5 eV": 110, "0.75 eV": 79, "1 eV": 59, "1.25 eV": 48, "1.5 eV": 40, "2 eV": 27, "3 eV": 21, "5 eV": 11}, "plasmonic_quality_−ε1/ε2_at_633_nm": 0.02, "colour_CIELAB": {"L*": 81, "a*": 1, "b*": 2, "C*": 2}, "sunlight_absorbed_by_an_opaque_piece_percent": 37, "daylight_through_a_10_nm_film_percent": 17, "width_of_hyperbolic_range_eV": 0.0, "absorption_of_a_small_sphere_in_water_um2_per_um3": {"400 to 700 nm": 11, "700 to 1350 nm": 3.4}, "mean_interband_ε2_from_800_to_2500_nm": 64}, "structure": {"cell": {"a": 5.282, "b": 5.287, "c": 10.555}, "sites": [["Ta", "1a", 0, 0, 0], ["Nb", "2k", 0.2435, 0.5, 0], ["Nb", "2l", 0.2519, 0.5, 0.5], ["Nb", "2s", 0.5, 0, 0.1209], ["Nb", "2s", 0.5, 0, 0.3742], ["Nb", "4u", 0, 0.2463, 0.2476], ["Sb", "1c", 0, 0, 0.5], ["Sb", "2t", 0.5, 0.5, 0.2496]], "relaxed_in": "r²SCAN", "starting_structure": "a guess, made by putting other elements into another crystal's structure, and relaxing or resizing it with learned potentials"}, "ground_state": {"method": "r²SCAN", "program": "dft", "energy_above_hull_meV_per_atom": 0, "magnetic_order": "none"}, "notes_on_the_results": {"notes": ["The free electrons' plasma energy is 1.95 eV (1.9 along a, 2.1 along b and 1.8 along c). The mean ε₁ first rises through zero at 1.14 eV, but with an ε₂ of 51 that is too damped to count as a plasmon. The lowest zero that is sharp, or has little loss, is the plasmon at 20.36 eV.", "The mean ε₂ of the transitions between bands is already over 1 at 0.3 eV, the lowest energy that is looked at, so no onset is given. A clear window, in which it stays under 1 just above the plasmon, is looked for only where the plasmon lies under 5 eV.", "At 633 nm, by axis, ε is −2.0 + 27i along a, −2.7 + 26i along b and 2.8 + 29i along c.", "The absorption of a small sphere of it in water has no strong, clear peak between 0.5 and 5 eV, but rises to 49 μm² per μm³ by 5 eV. The sphere's plasmon needs ε₁ near −3.5 and a small ε₂.", "From 0.70 eV to 2.79 eV, ε₁ is negative for one polarisation and positive for another. But to count as hyperbolic it has to be larger in size than ε₂ in both, and no such range is 0.05 eV wide. Within that stretch it comes nearest at 1.96 eV, where ε is −2.0 + 27i along a, −2.7 + 26i along b and 2.8 + 29i along c."]}, "run_times": {"this_property": ["r²SCAN single point with independent-particle optics (16 atoms, 196 k-points, 98-point k-mesh for the optics, 259 bands, k·p interpolation between the k-points): 7.0 min on 4 vCPUs (AMD EPYC)."]}}